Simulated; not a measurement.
{"material": "amorphous B₆₃Ca₃₇ oxide", "nominal_atomic_percent": {"B": 27.21, "Ca": 15.98, "O": 56.8}, "how_its_cells_were_made": "The learned potential PET-MAD-S 1.6 cooled 6 melts of about 100 atoms (starting temperature 2400 to 2800 K) at 65 to 77 K/ps, with its pressure corrected to DFT's, to 45% of their starting temperature, and then to 300 K in a few ps. VASP, in r²SCAN+rVV10 without spin, then relaxed each glass's atoms and volume at 0 K. Springs kept the hot anions from pairing. So fast a quench leaves more disorder than a real glass has, and the composition may really crystallise or unmix.", "cell": "Number 2 of 6. One cell's values scatter about the glass's.", "atoms_in_the_cell": {"B": 26, "Ca": 16, "O": 55}, "structure": {"method": "A learned potential's quench, last relaxed in r²SCAN+rVV10 by our DFT code.", "cubic_cell_side_angstrom": 10.408, "positions_angstrom": {"B": [[1.79, 6.55, 6.28], [5.67, 8.59, 8.39], [9.52, 0.34, 10.16], [3.14, 7.31, 2.88], [0.37, 3.17, 4.17], [9.09, 9.45, 4.82], [1.25, 8.16, 1.42], [8.64, 3.74, 5.07], [5.66, 5.74, 5.78], [1.66, 10.02, 10.33], [8.1, 5.52, 2.09], [7.4, 2.25, 6.79], [9.54, 2.31, 8.46], [2.41, 2.05, 5.0], [8.34, 4.37, 9.17], [4.35, 5.03, 3.7], [9.79, 8.77, 7.08], [10.22, 6.26, 1.11], [2.58, 1.89, 10.05], [3.46, 3.94, 9.5], [3.84, 0.69, 3.69], [3.66, 7.87, 7.32], [6.44, 7.41, 1.56], [5.43, 1.24, 2.02], [0.63, 0.59, 7.33], [0.05, 10.12, 2.89]], "Ca": [[5.67, 8.73, 4.5], [7.73, 0.08, 2.27], [1.86, 3.49, 7.23], [10.11, 2.95, 1.33], [4.56, 9.37, 0.62], [8.0, 6.53, 6.74], [5.45, 2.71, 4.9], [8.37, 7.95, 9.75], [5.8, 5.73, 9.11], [4.12, 0.59, 7.18], [6.15, 3.69, 1.34], [0.12, 6.07, 4.13], [6.9, 1.2, 9.21], [0.64, 6.01, 8.85], [2.55, 4.59, 1.58], [2.12, 9.3, 4.95]], "O": [[7.57, 3.11, 5.7], [8.24, 4.21, 2.03], [5.81, 1.06, 0.73], [4.69, 5.01, 5.03], [4.43, 3.88, 3.0], [7.26, 3.69, 9.64], [8.39, 10.07, 0.03], [1.81, 7.13, 5.06], [6.87, 8.09, 8.06], [1.92, 2.56, 0.57], [0.32, 5.11, 0.67], [2.16, 8.93, 0.57], [3.95, 8.76, 6.36], [3.84, 6.12, 3.03], [6.39, 8.55, 2.28], [4.4, 4.32, 10.4], [9.85, 7.79, 7.98], [9.97, 10.11, 7.34], [5.39, 9.85, 8.83], [4.19, 0.69, 2.34], [3.59, 8.51, 3.23], [6.09, 7.44, 0.25], [9.44, 2.89, 4.33], [6.84, 6.12, 2.06], [0.23, 7.47, 0.56], [4.65, 0.4, 4.69], [6.3, 6.78, 5.22], [0.86, 3.98, 3.22], [6.16, 1.75, 6.99], [1.83, 0.28, 6.82], [1.99, 7.06, 2.09], [9.2, 6.42, 2.07], [1.0, 5.47, 6.54], [1.16, 2.61, 5.14], [3.39, 2.54, 9.09], [9.35, 8.43, 5.79], [9.95, 0.72, 2.19], [3.37, 2.44, 5.85], [2.62, 0.5, 9.9], [9.53, 3.76, 8.68], [6.28, 1.83, 2.88], [8.83, 5.05, 5.17], [2.54, 1.14, 3.95], [10.27, 10.03, 4.32], [0.34, 10.12, 10.07], [8.35, 5.74, 9.1], [0.39, 1.86, 7.88], [5.98, 5.25, 6.99], [2.53, 4.75, 9.01], [7.88, 9.7, 4.39], [0.67, 8.97, 2.47], [8.41, 1.9, 7.63], [4.53, 7.69, 8.39], [9.36, 1.68, 9.83], [2.5, 7.1, 7.37]]}}, "density": {"method": "The volume that VASP's r²SCAN+rVV10 gave after the learned potential's quench.", "known_error": "It was 4% from the measured density (root mean square) in 45 oxide glasses and dense films.", "g_per_cm3": 2.65}, "thermal_conductivity": {"method": "Calculated by the harmonic theory of Allen and Feldman, in r²SCAN+rVV10 without spin, by our plane-wave PAW DFT code. That relaxed the cell's atoms again at its volume, to 0.003 eV/Å, and found its force constants by perturbation theory, at 500 eV and Γ. They were interpolated to 4×4×4 wavevectors, with the long-ranged forces of the Born charges. A mode's diffusivity sums its couplings to the others by the heat flux, and we gave that sum's delta function a Gaussian's standard deviation of 1.5 meV, which is four spacings of the lower half of the modes. The modes have Bose–Einstein statistics, and the structure is frozen at every temperature. Anharmonicity, the long free paths of sound waves, any electrons' heat and a film's interfaces are left out.", "known_error": "It usually reads low, and it failed its check on films. For about 55 bulk oxide glasses at room temperature, it gave a median 0.8 of the measured value, and 0.65 to 1.1 for eight in ten. About a quarter of those were measured as diffusivities, which we multiplied by our own heat capacities. For 19 oxide and nitride films the median was 0.8 too, but that range was 0.5 to 1.6, and it predicted the changes between one laboratory's films no better than assuming none. In–Zn and In–Ga–Zn oxides read 0.45 to 0.75, and no oxide of Hf or Zr could be checked. Other temperatures are nearly unchecked, and the cold values can be much lower still, as Si₃N₄'s was at 100 K.", "at_300_k_w_per_m_k": 0.721, "along_x_y_and_z_at_300_k_w_per_m_k": [0.73, 0.747, 0.685], "by_temperature_w_per_m_k": {"100 K": 0.434, "150 K": 0.563, "200 K": 0.637, "250 K": 0.685, "300 K": 0.721, "400 K": 0.772, "500 K": 0.808, "600 K": 0.834}}, "dielectric_response": {"method": "Perturbation theory in r²SCAN+rVV10 by our DFT code, on a shifted 2×2×2 mesh, with the ions' part from the harmonic modes at Γ. One soft mode can dominate that part in a cell.", "known_error": "These weren't themselves checked against measurements. In 356 oxide cells both constants were a median 2% above those of a method in VASP, whose static constant erred by about 25% against measured oxides. That one was 1.6 to 1.8 times too high for five of nine films with much La or Zr, and only 0.4 to 0.6 of the four highest measured constants, those of Nb₂O₅, SrTa₂O₆, LaLuO₃ and a bismuth borate.", "electronic_dielectric_constant": 2.69, "static_dielectric_constant": 7.84, "mean_born_charges_e": {"B": 2.16, "Ca": 2.38, "O": -1.71}}, "run_times": ["r²SCAN+rVV10 relaxation, perturbation theory with a field and Allen–Feldman sums in our DFT code (97 atoms): 378 s on 16 vCPUs (AMD EPYC)."]}